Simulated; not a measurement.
{"formula": "BaSrNi3", "space_group": "P3m1", "property": "orbital make-up of the electronic states", "method": {"name": "r²SCAN+rVV10, with Löwdin's projections of the states", "program": "our DFT code", "known_error": "In our tests on 61 crystals, our DFT code and VASP agreed within 0.05 eV on a centre and 1 point on a share nine times in ten, but another choice of orbitals often changes a share by 10 to 60% of itself, and typically moves a centre by 0.1 eV, or by 0.3 for an early metal's d and 0.7 for a metal's p."}, "notes": ["Our DFT code projects the states on free atoms' orbitals, made orthogonal by Löwdin's method, and our own script averages over energy, so counts and shares are approximate.", "A shell's centre is the mean energy of the middle 80% of its filled states, over all its element's atoms, and its marks are the means around their 10% and 90% points. Its count includes its share of the bonds, so a formally empty shell has one too.", "Energies are from the Fermi level, and states are counted down to −12 eV, or −17 for Ba 5p. A shell may have gaps between its marks, so its centre is a mean and needn't be a level. Weight in a distant band can pull a mark far out, and the centre too.", "Densities of states are of both spins, and are converged to about 5%, except beside narrow peaks and in dips. Those at the Fermi level are averaged over about 0.1 eV, so beside a steep edge they take in its tail.", "The rest of the states lies in shells that aren't named, such as most elements' outer s, or in no orbital, as between the atoms. Most metals' empty p shells aren't projected on, so their neighbours' counts and shares take in part of that weight.", "The empty d shells of Ba and Sr are projected on for the shares, and not for the counts.", "The d shells of Ba and Sr are wide enough to take in part of the neighbours' states, so their weight at the Fermi level can be too high.", "These states are calculated without spin–orbit coupling, which would split Ba 5p."], "caution": "The crystal's structure or ground state is in some doubt; see the notes after the results.", "structure": {"cell": {"a": 4.097, "c": 8.905}, "sites": [["Ba", "1a", 0, 0, 0], ["Sr", "1b", "1/3", "2/3", 0.4537], ["Ni", "1a", 0, 0, 0.6895], ["Ni", "1b", "1/3", "2/3", 0.7598], ["Ni", "1c", "2/3", "1/3", 0.7192]], "relaxed_in": "r²SCAN+rVV10", "starting_structure": "a calculated one from the Open Quantum Materials Database"}, "values": {"filled_shells": {"Ba 5p": {"electrons_per_atom": 6.0, "centre_eV": -14.11, "lower_mark_eV": -14.5, "upper_mark_eV": -13.8}, "Ni 3d": {"electrons_per_atom": 9.0, "centre_eV": -1.78, "lower_mark_eV": -3.2, "upper_mark_eV": -0.5}}, "states_at_the_fermi_level_per_eV_per_atom": 0.66, "mean_states_per_eV_per_atom_in_ranges_from_the_fermi_level": {"−1.5 to 0 eV": 1.67, "−0.3 to 0 eV": 0.71, "0 to 0.3 eV": 0.67, "0 to 1.5 eV": 0.86}, "shares_at_the_fermi_level_percent": {"Ni 3d": 59, "Ba 5d": 13, "Sr 4d": 11, "the rest": 17}, "states_at_the_fermi_level_per_eV_per_atom_of_its_element": {"Ba 5d": 0.43, "Sr 4d": 0.36, "Ni 3d": 0.64}}, "ground_state": {"method": "r²SCAN+rVV10", "program": "our DFT code", "energy_above_hull_meV_per_atom": 5, "magnetic_order": "ferromagnetic", "kind_of_order_is_decided_in_this_method": false}, "notes_on_the_results": {"notes": ["Within 1.5 eV of the Fermi level the density of states, per eV and atom and averaged over about 0.1 eV, is highest (2.61) at −0.80 eV. It stays above half of that from −1.13 to −0.33 eV. Within 1.5 eV of the Fermi level it is lowest (0.62) at −0.05 eV.", "The remaining notes are on the crystal's structure and ground state.", "The magnetic order is undecided, since the lowest states are too close to rank with confidence. DFT often gives a metal weak moments that the real one lacks, so this one's may not be real."]}, "run_times": {"this_property": ["Our DFT code, r²SCAN+rVV10 single point with density of states, 2 runs (5 atoms, 400 k-points, 2,888-point k-mesh for the density of states, spin-polarised): 59 to 63 s each on 16 vCPUs (AMD EPYC).", "Of these, the runs added for the analysis of the shells (methods run: r²SCAN+rVV10) used 16 vCPU-minutes.", "Of these, the runs added for the analysis of the Fermi level (methods run: r²SCAN+rVV10) used 17 vCPU-minutes.", "A calculation may also rest on runs that weren't added for it."]}}